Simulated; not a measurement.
{"formula": "ZrSb", "space_group": "P6_3/mmc", "property": "optical response and colour of a metal", "method": {"name": "r²SCAN+rVV10", "program": "dft", "known_error": "In our tests on 21 metals, its reflectance near 633 nm missed the measured one by 4 percentage points in the median, but by 19 to 28 in copper, TiN and AuAl₂, and in an earlier test by 38 in VN."}, "notes": ["The spectrum is that of independent particles, without local fields or spin–orbit coupling. The free electrons' damping isn't calculated, but taken as 0.1 eV. The transitions between bands are smeared by 0.1 eV, and their lifetimes, which would smooth peaks and dips, are left out.", "A reflectance is a flat surface's at normal incidence, and the colour is that of its mirror reflection in daylight. They and ε are means over polarisations. The film is free-standing and has that mean ε, and the sunlight is AM1.5G. The sphere is far smaller than the wavelength, and a value for a range is a mean over photon energy. The dip is the lowest clear local minimum from 390 to 750 nm, and its place is only rough.", "The lowest plasmon is taken as the first energy at which ε₁ rises through zero with an ε₂ under 2, or under 5 if that zero is sharp. The strongest peak of energy loss can lie far higher. Over 8 eV ε₁ often grazes zero, so the plasmon can be many eV wide, and another zero could have counted. Its energy hasn't been tested against measurement."], "values": {"unscreened_plasma_energy_of_free_electrons_eV": 3.35, "least_unscreened_plasma_energy_over_polarisations_eV": 2.7, "polarisation_of_plasmon_and_onset": "along c", "lowest_plasmon_eV": 16.98, "interband_onset_eV": null, "reflectance_percent": {"450 nm": 43, "550 nm": 45, "633 nm": 41, "650 nm": 41}, "permittivity_at_633_nm": {"ε1": 6.7, "ε2": 13}, "dip_in_reflectance": {"wavelength_nm": 640, "reflectance_percent": 41}, "interband_ε2": {"0.5 eV": 31, "0.75 eV": 27, "1 eV": 24, "1.25 eV": 20, "1.5 eV": 15, "2 eV": 13, "3 eV": 13, "5 eV": 8.6}, "colour_CIELAB": {"L*": 72, "a*": -5, "b*": 1, "C*": 5}, "sunlight_absorbed_by_an_opaque_piece_percent": 52, "daylight_through_a_10_nm_film_percent": 29, "width_of_hyperbolic_range_eV": 0.0, "absorption_of_a_small_sphere_in_water_um2_per_um3": {"400 to 700 nm": 14, "700 to 1350 nm": 7.3}, "mean_interband_ε2_from_800_to_2500_nm": 23}, "structure": {"cell": {"a": 4.148, "c": 6.785}, "sites": [["Zr", "2a", 0, 0, 0], ["Sb", "2c", "1/3", "2/3", 0.25]], "relaxed_in": "r²SCAN+rVV10", "starting_structure": "a calculated one from the Alexandria database"}, "ground_state": {"method": "r²SCAN+rVV10", "program": "dft", "energy_above_hull_meV_per_atom": 33, "magnetic_order": "none"}, "notes_on_the_results": {"notes": ["The free electrons' plasma energy is 3.35 eV (2.7 across c and 4.4 along c). The plasmon is given for light polarised along c, where the crystal conducts best. That polarisation's ε₁ first rises through zero at 0.84 eV, but with an ε₂ of 24 that is too damped to count as a plasmon. The lowest zero that is sharp, or has little loss, is the plasmon at 16.98 eV.", "Up to 8 eV, the mean ε₂ of the transitions between bands has local peaks of 17 at 2.3 eV and 13 at 4.5 eV. For light polarised along c, the ε₂ of the transitions between bands is already over 1 at 0.3 eV, the lowest energy that is looked at, so no onset is given. A clear window, in which it stays under 1 just above the plasmon, is looked for only where the plasmon lies under 5 eV.", "At 633 nm, depending on the polarisation, it reflects 39% across c and 44% along c, a contrast of 5 points.", "The absorption of a small sphere of it in water has no strong, clear peak between 0.5 and 5 eV, but rises to 52 μm² per μm³ by 5 eV. The sphere's plasmon needs ε₁ near −3.5 and a small ε₂.", "From 3.10 eV to 3.86 eV, ε₁ is negative for one polarisation and positive for another, and that is the widest of several such stretches. But to count as hyperbolic it has to be larger in size than ε₂ in both, and no such range is 0.05 eV wide. Within that stretch it comes nearest at 3.36 eV, where ε is 3.3 + 11i across c and −2.4 + 14i along c.", "The remaining notes are on the crystal's structure and ground state.", "The crystal lies 33 meV per atom above another structure of this formula, one from the Materials Project in space group Cmcm."]}, "run_times": {"this_property": ["r²SCAN+rVV10 single point with independent-particle optics (4 atoms, 847 k-points, 67 bands, k·p interpolation between the k-points): 49 s on 4 vCPUs (Intel Xeon)."]}}